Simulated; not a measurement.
{"what": "The least recoil energy that knocks F off a surface, as in sputtering and in the ion step of plasma atomic layer etching", "surface": "bare diamond(100), with symmetric dimers (2×1), then modified (added F: 4 in the cell, or 4.0 per nm²)", "kick": "It's given to the F atom, along the outward normal.", "series": "Other records change the material, its ending, the modifier, its coverage, the kicked atoms or the angle.", "method": "Born–Oppenheimer molecular dynamics in plane-wave PAW DFT, with r²SCAN in VASP, a cutoff of 400 eV and no dipole correction. It has a shifted 2×2 mesh, Gaussian smearing of 0.08 eV, whose free energy it follows, and the PAW files C, F and H.", "search": "The kicked atoms are given one common velocity, and the rest start still, at 0 K. Velocity Verlet moves them on VASP's forces, with no thermostat and a time step that keeps each move under about 0.1 Å. As bonds stretch, the electrons are solved again from spin-polarised starts, and a lower state is taken. A trial near the threshold then goes back to about where that state became the lower. The energy that it still gains is added to the outward motion of the kicked atoms and their ligands. A trial ends once the leading atom has turned back, or has come clear, with whatever it carries, by 2.5 Å more than the covalent radii's sum and at least 4 Å, or by 0.8 Å less once it's over the whole slab and pulled by under 0.2 eV/Å. One that does neither in 1.6 ps or 700 steps, or that nears the slab's next image, counts as not leaving. One that is clear counts as leaving if it has energy to spare. That is its kinetic energy along the normal, less the binding that remains and the numerical drift of the total energy, of which a hot molecule, or one with atoms that weren't kicked, is charged only its rise's share. The binding comes from the slab and the fragment calculated apart, each neutral and as it stands. Kicks are tried until one that takes it off and one that doesn't lie within 6%. That assumes that a stronger kick never does less, which can fail where the atom runs into others or can take them with it. Where that seemed likely, a weaker kick was tried too.", "limits": "This is one site and one direction, and counts only the first flight. What leaves is taken to be neutral, and the electrons stay in their lowest state that was found. Their total spin is free to change, which a real flight may be too quick for, and would then cost more. There are no vibrations, which would spread the threshold, and no spin–orbit coupling, which would lower it for a heavy open-shell atom. It isn't the ion energy at which sputtering begins, since an ion passes on only part of its energy, and that has to be turned outwards.", "check_against_measurements": "Three thresholds in r²SCAN were checked against electron-beam damage. A threshold's largest part is the energy to free an atom, which was checked by 24 elements' cohesive energies, without zero-point or spin–orbit terms. In r²SCAN those are a mean of 0.36 eV (6%) off, and the differences between elements 0.51 eV (25%), of which 94% have the right sign. The three thresholds meet the marks that were set beforehand, but those differences miss theirs, of 20%, so a comparison between elemental solids is rough. Its bonds to other elements weren't checked.", "slab": "C₁₂₈F₄H₁₆, over 101 Å². The slab was cut from the bulk crystal, with 8 atomic layers and a back of H-ended dimers. The lowest 3 layers and their H are held. Of the surface before its modification: In r²SCAN+rVV10 this slab is slightly lower with weak magnetic moments, which may be an artefact of the functional. The modified layer is the lowest, in r²SCAN+rVV10 in our DFT code, of those that learned potentials proposed after 5,374 trial structures. A plasma leaves a layer that is less ordered, and often thicker. Its lattice is r²SCAN+rVV10's, from our DFT code. Its free atoms were relaxed in r²SCAN in VASP, to a largest force of 0.04 eV/Å.", "threshold_in_r²SCAN": {"eV": 5.57, "between_eV": [5.299, 5.59], "found": "where the spare energy vanishes, by interpolation", "the_F_leaves_just_above_it_as": "F", "ratio_to_the_frozen_removal_energy": 1.11}, "the_kicked_atoms": {"about": "In r²SCAN, before the kick. Bonds are judged by distance, up to 1.25 times the covalent radii's sum, but none is counted between a compound's cations, and only one for an H on a non-metal. Bader's charges scatter by about 0.1 e between like atoms, and divide a bond between the host's own atoms unreliably.", "kicked_mass_Da": 19.0, "depth_of_the_F_under_the_highest_atom_Å": 0.0, "bonds_to_the_rest_Å": {"F–C": [1.38]}, "Bader_charges_e": {"the_kicked_F": -0.66, "mean_of_the_atoms_that_hold_it": {"C": 0.59}}, "the_slab's_gap_on_these_k_points_eV": 1.92}, "frozen_removal_energy": {"about": "The energy to take the kicked atoms far away with every atom frozen, theirs and the slab's, as single points on the r²SCAN structure. The slab and the free atoms are each neutral, and each the lowest that a few starting spins led to. The other methods start from r²SCAN's electronic states, and only rVV10 has long-range dispersion. Nothing relaxes, so it's more than a desorption energy.", "eV": {"r²SCAN": 5.03, "r²SCAN+rVV10": 5.12, "PBEsol": 5.7, "RPBE": 4.9, "HSE06": 5.05}, "the_methods": "agree that it costs energy", "spread_eV": 0.8, "spread_%_of_r²SCAN's": 15.9, "moments_in_r²SCAN_μB": {"free F": 1, "the slab that is left": 1.0}}, "trials_in_r²SCAN": [{"kick_eV": 5.299, "after_fs": 75, "steps_calculated": 34, "highest_rise_Å": 2.33, "kinetic_energy_along_the_normal_eV": 0.25, "binding_that_remains_eV": 0.55, "spare_eV": -0.35, "gained_by_changes_of_spin_state_eV": 0.03, "drift_of_the_total_energy_%_of_the_kick": 0.9}, {"kick_eV": 5.59, "after_fs": 55, "steps_calculated": 27, "highest_rise_Å": 2.19, "kinetic_energy_along_the_normal_eV": 0.59, "binding_that_remains_eV": 0.51, "gained_by_changes_of_spin_state_eV": 0.03, "drift_of_the_total_energy_%_of_the_kick": 1.1}, {"kick_eV": 5.897, "after_fs": 58, "steps_calculated": 29, "highest_rise_Å": 2.46, "kinetic_energy_along_the_normal_eV": 0.81, "binding_that_remains_eV": 0.45, "spare_eV": 0.35, "gained_by_changes_of_spin_state_eV": 0.04, "drift_of_the_total_energy_%_of_the_kick": 0.2}, {"kick_eV": 7.346, "after_fs": 43, "steps_calculated": 29, "highest_rise_Å": 2.57, "kinetic_energy_along_the_normal_eV": 2.29, "binding_that_remains_eV": 0.45, "spare_eV": 1.84, "gained_by_changes_of_spin_state_eV": 0.03, "drift_of_the_total_energy_%_of_the_kick": -0.1}], "the_slowest_flight_that_left": {"about": "In r²SCAN, after the kick of 5.59 eV. The rise, the kinetic energy and the pull are along the normal, for the centre of mass of the kicked atoms with any ligands that hung on them, less any that have broken away. Their moment is that within the PAW spheres, which hold only part of it.", "columns": ["fs", "rise_Å", "kinetic_energy_eV", "the_cell's_potential_energy_eV", "pull_back_eV_per_Å", "moment_μB"], "rows": [[7.6, 0.53, 3.8, 1.72, 4.3, 0.0], [17.61, 1.05, 1.85, 3.55, 2.91, 0.0], [31.84, 1.56, 0.93, 4.45, 1.0, 0.47], [50.04, 2.06, 0.62, 4.65, 0.26, 0.57]], "hardest_pull_eV_per_Å": 4.41, "at_a_rise_of_Å": 0.44, "as_F_comes_clear": {"angle_from_the_normal_deg": 17, "kinetic_energy_of_its_sideways_motion_eV": 0.06, "kinetic_energy_of_the_slab_eV": 0.35, "largest_move_of_an_atom_of_the_slab_Å": 0.13}}, "least_energy_of_a_particle_that_could_give_the_kick": {"about": "By the kinematics of one elastic head-on collision, from the r²SCAN threshold. They hold only for one direct hit from behind the atom, as by an electron that has crossed a thin foil, and aren't thresholds for a plasma's ions.", "an_ion_eV": {"He": 9.69, "Ne": 5.58, "Ar": 6.38, "Kr": 9.25, "Xe": 12.6}, "an_electron_keV": 46.2}, "tests_of_the_method": {"The frozen removal energy in r²SCAN on a Γ-centred 3×3 mesh": {"eV": 5.03, "difference_eV": 0.0, "difference_%": 0.0}}, "structure": {"about": "In Å, with atoms counted from 0.", "cell": [[10.062, 0.0, 0.0], [0.0, 10.062, 0.0], [0.0, 0.0, 22.4]], "symbols": ["C", "C", "C", "C", "C", "C", "C", "C", "C", "C", "C", "C", "C", "C", "C", "C", "C", "C", "C", "C", "C", "C", "C", "C", "C", "C", "C", "C", "C", "C", "C", "C", "C", "C", "C", "C", "C", "C", "C", "C", "C", "C", "C", "C", "C", "C", "C", "C", "H", "H", "H", "H", "H", "H", "H", "H", "H", "H", "H", "H", "H", "H", "H", "H", "C", "C", "C", "C", "C", "C", "C", "C", "C", "C", "C", "C", "C", "C", "C", "C", "C", "C", "C", "C", "C", "C", "C", "C", "C", "C", "C", "C", "C", "C", "C", "C", "C", "C", "C", "C", "C", "C", "C", "C", "C", "C", "C", "C", "C", "C", "C", "C", "C", "C", "C", "C", "C", "C", "C", "C", "C", "C", "C", "C", "C", "C", "C", "C", "C", "C", "C", "C", "C", "C", "C", "C", "C", "C", "C", "C", "C", "C", "C", "C", "F", "F", "F", "F"], "positions": [[2.516, 2.103, 3.038], [2.516, 5.511, 3.014], [2.516, 7.133, 3.038], [2.516, 0.481, 3.013], [5.032, 2.103, 3.038], [5.031, 5.511, 3.014], [5.031, 7.133, 3.038], [5.032, 0.481, 3.013], [7.547, 2.103, 3.038], [7.547, 5.511, 3.014], [7.547, 7.133, 3.038], [7.547, 0.481, 3.013], [0.001, 2.103, 3.038], [0.0, 5.511, 3.014], [0.0, 7.133, 3.038], [0.001, 0.481, 3.013], [3.774, 5.146, 3.818], [3.774, 7.481, 3.853], [3.774, 0.115, 3.818], [3.774, 2.451, 3.853], [6.289, 5.146, 3.818], [6.289, 7.481, 3.853], [6.289, 0.115, 3.818], [6.289, 2.451, 3.853], [8.804, 5.146, 3.818], [8.804, 7.481, 3.853], [8.805, 0.115, 3.818], [8.804, 2.451, 3.853], [1.258, 5.146, 3.818], [1.258, 7.481, 3.852], [1.258, 0.115, 3.818], [1.258, 2.451, 3.853], [3.774, 3.819, 4.641], [3.774, 6.286, 4.83], [3.774, 8.85, 4.641], [3.774, 1.255, 4.829], [6.289, 3.819, 4.642], [6.289, 6.286, 4.83], [6.289, 8.85, 4.641], [6.289, 1.255, 4.83], [8.804, 3.819, 4.641], [8.804, 6.286, 4.83], [8.804, 8.85, 4.641], [8.804, 1.255, 4.829], [1.258, 3.819, 4.641], [1.258, 6.286, 4.829], [1.258, 8.85, 4.641], [1.258, 1.255, 4.83], [2.516, 2.549, 2.038], [2.516, 5.096, 2.001], [2.516, 7.579, 2.038], [2.516, 0.067, 2.0], [5.032, 2.549, 2.038], [5.031, 5.096, 2.001], [5.031, 7.579, 2.038], [5.032, 0.066, 2.0], [7.547, 2.549, 2.038], [7.546, 5.096, 2.001], [7.546, 7.578, 2.038], [7.547, 0.067, 2.0], [0.001, 2.549, 2.038], [0.0, 5.096, 2.001], [0.0, 7.579, 2.038], [0.001, 0.066, 2.0], [5.028, 6.29, 5.684], [5.027, 8.85, 5.569], [5.034, 1.259, 5.684], [5.035, 3.819, 5.569], [7.547, 6.29, 5.679], [7.547, 8.85, 5.562], [7.547, 1.257, 5.679], [7.547, 3.821, 5.563], [0.003, 6.29, 5.684], [0.005, 8.85, 5.569], [-0.002, 1.259, 5.684], [-0.004, 3.819, 5.569], [2.516, 6.288, 5.679], [2.516, 8.852, 5.563], [2.516, 1.259, 5.679], [2.516, 3.819, 5.563], [5.032, 5.044, 6.595], [5.021, 7.594, 6.453], [5.031, 0.014, 6.595], [5.042, 2.563, 6.453], [7.547, 5.048, 6.594], [7.547, 7.595, 6.438], [7.547, 0.009, 6.593], [7.547, 2.563, 6.435], [0.0, 5.044, 6.595], [0.011, 7.594, 6.453], [0.001, 0.014, 6.595], [-0.01, 2.563, 6.453], [2.516, 5.04, 6.593], [2.516, 7.594, 6.435], [2.516, 0.017, 6.594], [2.516, 2.564, 6.438], [6.287, 7.597, 7.277], [6.289, 0.01, 7.532], [6.318, 2.565, 7.296], [6.289, 5.048, 7.533], [8.806, 7.596, 7.277], [8.805, 0.01, 7.532], [8.775, 2.565, 7.296], [8.805, 5.047, 7.533], [1.287, 7.595, 7.296], [1.258, 0.017, 7.533], [1.256, 2.566, 7.277], [1.258, 5.041, 7.533], [3.744, 7.596, 7.296], [3.774, 0.017, 7.533], [3.776, 2.566, 7.278], [3.774, 5.041, 7.533], [6.286, 6.408, 8.328], [6.286, 8.739, 8.352], [6.303, 1.371, 8.314], [6.303, 3.715, 8.34], [8.808, 6.408, 8.328], [8.808, 8.739, 8.352], [8.791, 1.371, 8.314], [8.791, 3.715, 8.34], [1.272, 6.402, 8.314], [1.272, 8.746, 8.339], [1.255, 1.377, 8.328], [1.255, 3.708, 8.352], [3.76, 6.401, 8.315], [3.76, 8.746, 8.339], [3.777, 1.377, 8.328], [3.777, 3.708, 8.353], [7.547, 8.254, 9.027], [7.547, 1.726, 9.115], [7.547, 3.346, 9.132], [7.547, 6.881, 9.012], [0.013, 8.255, 9.017], [-0.011, 1.849, 9.001], [-0.011, 3.224, 9.017], [0.012, 6.88, 9.001], [2.516, 8.377, 9.132], [2.516, 1.85, 9.012], [2.516, 3.223, 9.027], [2.516, 6.757, 9.115], [5.019, 8.255, 9.017], [5.043, 1.849, 9.001], [5.043, 3.224, 9.017], [5.02, 6.88, 9.001], [7.547, 1.188, 10.384], [7.547, 3.857, 10.412], [2.516, 8.888, 10.412], [2.516, 6.219, 10.384]], "held_atoms": [0, 1, 2, 3, 4, 5, 6, 7, 8, 9, 10, 11, 12, 13, 14, 15, 16, 17, 18, 19, 20, 21, 22, 23, 24, 25, 26, 27, 28, 29, 30, 31, 32, 33, 34, 35, 36, 37, 38, 39, 40, 41, 42, 43, 44, 45, 46, 47, 48, 49, 50, 51, 52, 53, 54, 55, 56, 57, 58, 59, 60, 61, 62, 63], "kicked_atoms": [145], "direction_of_the_kick": [0, 0, 1], "moves_of_over_0.2_Å_by_the_end_of_the_trial_at_5.59_eV": {"F 145": [0.0, -0.34, 2.19]}}, "run_times": ["r²SCAN relaxation in VASP (148 atoms): 690 s on 32 vCPUs (AMD EPYC).", "single point in VASP (r²SCAN), 8 runs (147 to 148 atoms): 102 to 2,184 s each on 32 vCPUs (AMD EPYC, Intel Xeon).", "single points of a free atom or molecule in VASP, in several spin states (r²SCAN) (1 atoms): 45 s on 16 vCPUs (AMD EPYC).", "a leg of a r²SCAN trajectory in VASP, 7 runs (148 atoms): 1,402 to 6,889 s each on 32 vCPUs (AMD EPYC).", "single points in VASP (r²SCAN, r²SCAN+rVV10, PBEsol, RPBE), 2 runs (147 to 148 atoms): 205 to 346 s each on 32 vCPUs (AMD EPYC, Intel Xeon).", "single points of a free atom or molecule in VASP, in several spin states (r²SCAN, r²SCAN+rVV10, PBEsol, RPBE) (1 atoms): 59 s on 16 vCPUs (AMD EPYC).", "r²SCAN single point in VASP, with Bader's charges by critic2 (148 atoms): 127 s on 32 vCPUs (AMD EPYC).", "single points in VASP (r²SCAN, HSE06), 2 runs (147 to 148 atoms): 2,492 to 8,493 s each on 32 vCPUs (AMD EPYC, Intel Xeon).", "single points of a free atom or molecule in VASP, in several spin states (r²SCAN, HSE06) (1 atoms): 47 s on 16 vCPUs (AMD EPYC)."]}